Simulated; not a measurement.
{"formula": "Cs3B6H12S4Br", "space_group": "P6_3mc", "property": "phonon spectrum", "method": {"name": "harmonic phonons by finite displacements in r²SCAN", "program": "The DFT code for the forces and phonopy 4.13 for the interpolation, with our own scripts for the force constants and sums", "known_error": "In our tests of r²SCAN on insulators without moments, the highest optical frequency at Γ, without any longitudinal shift, was typically 1.3% from the measured one (91 crystals) and the entropy at 298 K 1.2% (62), with nine in ten within about 6 and 4%, but one soft polar mode was 30% too low."}, "notes": ["The force constants are from frozen waves at 4 distinct wavevectors, on a superlattice that is at least 17 Å across.", "The LO–TO splitting is from Born charges and ε∞ found by perturbation theory with r²SCAN.", "The optical frequencies at Γ are without the shift of the longitudinal modes.", "The sums over the modes are given whether or not the crystal survives to each temperature, and leave out anharmonicity and thermal expansion.", "An instability between the calculated wavevectors could be missed, as could a weak one to a uniform strain.", "The Debye temperature is that of a Debye spectrum with the same mean frequency, and can lie far from the usual one, which rests on the sound waves.", "The dispersion's lines are in the reciprocal axes of the conventional cell, and run from Γ up to the wave that doubles the primitive cell. A point with * is interpolated, which is least sure for the lowest branches, and can make a real mode imaginary. At ζ = 0 the longitudinal modes have their shift for that direction. Only the lowest and the highest modes are listed, and … stands for the rest.", "The remaining notes are on the crystal's structure and ground state.", "The gap in r²SCAN is typically 20 to 30% too narrow, by our tests."], "values": {"has_imaginary_modes": false, "highest_frequency_cm-1": 2532, "optical_frequencies_at_gamma_cm-1": [40, 41, 41, 41, 41, 43, 45, 45, 47, 48, 48, 49, 49, 58, 59, 63, 64, 64, 65, 72, 72, 74, 74, 79, 81, 81, 81, 85, 85, 90, 97, 97, 100, 198, 198, 203, 203, 211, 221, 222, 222, 226, 226, 257, 257, 258, 260, 261, 261, 314, 314, 318, 318, 320, 323, 389, 390, 542, 544, 544, 545, 547, 547, 566, 567, 587, 587, 588, 588, 625, 625, 626, 626, 628, 628, 630, 630, 633, 633, 633, 640, 688, 688, 690, 691, 691, 691, 775, 775, 782, 782, 783, 783, 911, 917, 958, 964, 964, 964, 964, 964, 1009, 1009, 1009, 1009, 1032, 1032, 1036, 1036, 1036, 1036, 1084, 1084, 1088, 1088, 1092, 1097, 1107, 1107, 1107, 1107, 1112, 1115, 1143, 1147, 1147, 1147, 1147, 1148, 2442, 2442, 2445, 2445, 2451, 2455, 2470, 2470, 2471, 2471, 2481, 2482, 2494, 2494, 2498, 2502, 2502, 2510, 2525, 2526, 2528, 2528, 2530, 2530], "highest_longitudinal_frequency_at_gamma_cm-1": 2532, "frequencies_at_zone_boundary_cm-1": {"M": [25, 29, 31, 33, 35, 42, 43, 43, 44, 45, 45, 47, 47, 47, 50, 50, 60, 60, 62, 68, 68, 68, 71, 73, 76, 76, 79, 80, 81, 85, 86, 89, 91, 93, 94, 95, 200, 201, 202, 202, 215, 217, 223, 224, 224, 226, 257, 258, 259, 259, 260, 261, 315, 315, 315, 317, 322, 323, 390, 390, 542, 544, 545, 545, 546, 547, 566, 566, 587, 587, 588, 588, 625, 626, 626, 626, 626, 627, 631, 632, 632, 633, 636, 638, 689, 689, 690, 690, 690, 691, 774, 774, 782, 782, 783, 783, 913, 915, 960, 962, 964, 964, 964, 965, 1008, 1008, 1010, 1010, 1032, 1033, 1034, 1036, 1037, 1037, 1083, 1087, 1090, 1094, 1094, 1097, 1107, 1107, 1107, 1108, 1113, 1114, 1144, 1145, 1146, 1148, 1148, 1148, 2442, 2444, 2445, 2445, 2452, 2454, 2470, 2470, 2471, 2475, 2481, 2482, 2494, 2495, 2496, 2502, 2506, 2508, 2526, 2526, 2528, 2529, 2531, 2532], "A": [29, 29, 29, 29, 42, 42, 43, 43, 43, 43, 45, 45, 50, 50, 50, 50, 58, 58, 69, 69, 69, 69, 77, 77, 78, 78, 78, 78, 81, 81, 91, 91, 91, 91, 91, 91, 201, 201, 201, 201, 216, 216, 224, 224, 224, 224, 259, 259, 259, 259, 260, 260, 316, 316, 316, 316, 321, 321, 390, 390, 543, 543, 545, 545, 545, 545, 566, 566, 588, 588, 588, 588, 626, 626, 626, 626, 626, 626, 632, 632, 632, 632, 638, 638, 690, 690, 690, 690, 691, 691, 775, 775, 783, 783, 783, 783, 914, 914, 961, 961, 964, 964, 964, 964, 1009, 1009, 1009, 1009, 1034, 1034, 1034, 1034, 1036, 1036, 1085, 1085, 1085, 1085, 1099, 1099, 1107, 1107, 1107, 1107, 1113, 1113, 1147, 1147, 1147, 1147, 1147, 1147, 2443, 2443, 2443, 2443, 2456, 2456, 2471, 2471, 2471, 2471, 2482, 2482, 2498, 2498, 2498, 2498, 2506, 2506, 2526, 2526, 2529, 2529, 2529, 2529], "L": [34, 34, 36, 36, 39, 39, 40, 40, 44, 44, 47, 47, 50, 50, 56, 56, 61, 61, 66, 66, 66, 66, 75, 75, 76, 76, 79, 79, 80, 80, 83, 83, 92, 92, 97, 97, 201, 201, 202, 202, 216, 216, 224, 224, 224, 224, 258, 258, 259, 259, 260, 260, 316, 316, 316, 316, 321, 321, 390, 390, 543, 543, 545, 545, 546, 546, 566, 566, 588, 588, 588, 588, 626, 626, 626, 626, 627, 627, 632, 632, 632, 632, 637, 637, 689, 689, 690, 690, 691, 691, 774, 774, 782, 782, 783, 783, 914, 914, 961, 961, 964, 964, 964, 964, 1009, 1009, 1009, 1009, 1034, 1034, 1034, 1034, 1036, 1036, 1086, 1086, 1086, 1086, 1098, 1098, 1107, 1107, 1108, 1108, 1113, 1113, 1146, 1146, 1147, 1147, 1148, 1148, 2443, 2443, 2444, 2444, 2455, 2455, 2471, 2471, 2472, 2472, 2482, 2482, 2498, 2498, 2499, 2499, 2504, 2504, 2526, 2526, 2528, 2528, 2530, 2530]}, "dispersion_cm-1": {"(ζ, 0, 0)": {"ζ = 0": [0, 0, 0, 40, 41, 41, 41, 41, 43, 45, 45, 47, 48, 48, 49, 49, 58, 59, 63, 64, 65, "…", 2525, 2526, 2528, 2530, 2530, 2532], "ζ = 1/4*": [15, 16, 25, 37, 41, 41, 42, 42, 44, 44, 45, 45, 46, 46, 48, 52, "…", 2526, 2528, 2529, 2530, 2532], "ζ = 1/2": [25, 29, 31, 33, 35, 42, 43, 43, 44, 45, 45, 47, 47, 47, 50, 50, 60, "…", 2526, 2526, 2528, 2529, 2531, 2532]}, "(ζ, ζ, 0)": {"ζ = 0": [0, 0, 0, 40, 41, 41, 41, 41, 43, 45, 45, 47, 48, 48, 49, 49, 58, 59, 63, 64, 65, "…", 2525, 2526, 2528, 2530, 2530, 2532], "ζ = 1/3*": [29, 29, 32, 36, 36, 37, 43, 44, 44, 45, 47, 47, 48, 48, 51, 51, 56, 60, 66, 66, 66, 70, "…", 2507, 2507, 2526, 2526, 2528, 2528, 2531, 2531], "ζ = 1/2": [25, 29, 31, 33, 35, 42, 43, 43, 44, 45, 45, 47, 47, 47, 50, 50, 60, "…", 2526, 2526, 2528, 2529, 2531, 2532]}, "(0, 0, ζ)": {"ζ = 0": [0, 0, 0, 40, 41, 41, 41, 41, 43, 45, 45, 47, 48, 48, 49, 49, 58, 59, 63, 64, 64, 65, 72, 72, "…", 2510, 2525, 2526, 2528, 2528, 2530, 2530], "ζ = 1/4*": [17, 17, 29, 36, 36, 40, 41, 41, 43, 44, 45, 45, 49, 49, 49, 49, 58, 64, 66, 66, 66, 70, 70, 71, "…", 2509, 2525, 2526, 2529, 2529, 2529, 2529], "ζ = 1/2": [29, 29, 29, 29, 42, 42, 43, 43, 43, 43, 45, 45, 49, 49, 49, 49, 58, 58, 69, 69, 69, 69, 77, 77, 78, 78, 78, 78, 81, 81, 91, 91, 91, 91, 91, 91, 201, 201, 201, 201, 216, 216, 224, 224, 224, 224, "…", 2482, 2482, 2498, 2498, 2498, 2498, 2506, 2506, 2525, 2525, 2529, 2529, 2529, 2529]}}, "density_of_states": {"bin_width_cm-1": 200, "percent_of_modes": [24, 15, 8, 15, 5, 18, 0, 0, 0, 0, 0, 0, 15]}, "mean_frequency_cm-1": 829, "mean_frequency_by_element_cm-1": {"Cs": 50, "B": 624, "H": 1362, "S": 312, "Br": 71}, "debye_temperature_of_the_mean_frequency_K": 1591, "widest_gap_cm-1": 1294, "branch_groups": [{"branches": 36, "range_cm-1": [0, 102], "kinetic_energy_percent": {"Cs": 50, "S": 21, "Br": 17, "B": 10}}, {"branches": 4, "range_cm-1": [198, 203], "kinetic_energy_percent": {"B": 50, "H": 39, "S": 11}}, {"branches": 6, "range_cm-1": [211, 226], "kinetic_energy_percent": {"S": 43, "B": 38, "H": 19}}, {"branches": 6, "range_cm-1": [257, 261], "kinetic_energy_percent": {"S": 42, "B": 34, "H": 25}}, {"branches": 6, "range_cm-1": [314, 324], "kinetic_energy_percent": {"S": 52, "H": 31, "B": 16}}, {"branches": 2, "range_cm-1": [389, 390], "kinetic_energy_percent": {"S": 97}}, {"branches": 6, "range_cm-1": [542, 547], "kinetic_energy_percent": {"B": 78, "H": 14}}, {"branches": 2, "range_cm-1": [566, 567], "kinetic_energy_percent": {"B": 85, "H": 12}}, {"branches": 4, "range_cm-1": [587, 588], "kinetic_energy_percent": {"B": 58, "S": 34}}, {"branches": 12, "range_cm-1": [625, 640], "kinetic_energy_percent": {"B": 62, "S": 20, "H": 18}}, {"branches": 6, "range_cm-1": [688, 691], "kinetic_energy_percent": {"H": 58, "B": 32}}, {"branches": 2, "range_cm-1": [774, 775], "kinetic_energy_percent": {"H": 52, "B": 39}}, {"branches": 4, "range_cm-1": [782, 783], "kinetic_energy_percent": {"H": 53, "B": 38}}, {"branches": 2, "range_cm-1": [911, 917], "kinetic_energy_percent": {"H": 100}}, {"branches": 6, "range_cm-1": [958, 965], "kinetic_energy_percent": {"H": 94}}, {"branches": 4, "range_cm-1": [1008, 1011], "kinetic_energy_percent": {"H": 97}}, {"branches": 6, "range_cm-1": [1032, 1037], "kinetic_energy_percent": {"H": 89, "B": 11}}, {"branches": 6, "range_cm-1": [1083, 1099], "kinetic_energy_percent": {"H": 84, "B": 15}}, {"branches": 6, "range_cm-1": [1107, 1115], "kinetic_energy_percent": {"H": 90}}, {"branches": 6, "range_cm-1": [1143, 1148], "kinetic_energy_percent": {"H": 91}}, {"branches": 6, "range_cm-1": [2442, 2457], "kinetic_energy_percent": {"H": 95}}, {"branches": 4, "range_cm-1": [2470, 2475], "kinetic_energy_percent": {"H": 95}}, {"branches": 2, "range_cm-1": [2481, 2482], "kinetic_energy_percent": {"H": 95}}, {"branches": 6, "range_cm-1": [2494, 2510], "kinetic_energy_percent": {"H": 89, "B": 11}}, {"branches": 6, "range_cm-1": [2525, 2532], "kinetic_energy_percent": {"H": 89, "B": 11}}], "zero_point_energy_meV_per_atom": 154.2, "vibrational_free_energy_meV_per_atom": {"50 K": 153, "100 K": 151, "200 K": 140, "298 K": 124, "600 K": 50, "1000 K": -90}, "vibrational_entropy_J_per_K_mol_atoms": {"50 K": 3.6, "100 K": 7.5, "200 K": 13.2, "298 K": 17.7, "600 K": 28.5, "1000 K": 38.6}, "isochoric_heat_capacity_J_per_K_mol_atoms": {"50 K": 4.6, "100 K": 6.8, "200 K": 10.0, "298 K": 12.8, "600 K": 18.0, "1000 K": 21.1}, "isochoric_specific_heat_at_298_K_J_per_g_K": 0.485, "mean_on_site_force_constant_N_per_m": {"Cs": 22, "B": 415, "H": 147, "S": 282, "Br": 25}, "rms_displacement_along_one_axis_at_298_K_Å": {"Cs": 0.175, "B": 0.153, "H": 0.215, "S": 0.147, "Br": 0.17}, "rms_displacement_along_one_axis_at_0_K_Å": {"Cs": 0.053, "B": 0.073, "H": 0.146, "S": 0.059, "Br": 0.058}, "rms_displacement_by_axis_at_298_K_Å": {"Cs": {"c": 0.164, "perpendicular to c": 0.18}, "B": {"c": 0.152, "perpendicular to c": 0.154}, "H": {"c": 0.214, "perpendicular to c": 0.216}, "S": {"c": 0.144, "perpendicular to c": 0.148}, "Br": {"c": 0.161, "perpendicular to c": 0.174}}}, "structure": {"cell": {"a": 10.479, "c": 8.735}, "sites": [["Cs", "6c", 0.159, 0.841, 0], ["B", "6c", 0.2349, 0.7651, 0.3727], ["B", "6c", 0.432, 0.568, 0.662], ["H", "6c", 0.4297, 0.5703, 0.8003], ["H", "6c", 0.4939, 0.5061, 0.6113], ["H", "12d", 0.1089, 0.4107, 0.329], ["S", "2b", "1/3", "2/3", 0.2904], ["S", "6c", 0.2311, 0.7689, 0.5925], ["Br", "2a", 0, 0, 0.2528]], "relaxed_in": "r²SCAN", "starting_structure": "a calculated one from the Materials Project"}, "ground_state": {"method": "r²SCAN", "program": "dft", "energy_above_hull_meV_per_atom": 0, "magnetic_order": "none"}, "notes_on_the_results": {"notes": ["The zone's boundary is listed only where a wave doubles the cell. The softest mode there has 70% of its kinetic energy on Cs and 20% on Br, and moves the atoms mostly perpendicular to c."]}, "run_times": {"this_property": ["r²SCAN single point, 139 runs: from 24 s (52 atoms, 48 k-points) to 88 s (104 atoms, 24 k-points) on 16 vCPUs, summing to 1.8 h.", "r²SCAN DFPT permittivity and Born charges with their ground state (52 atoms, 3×3×3 k-mesh, further k-points of its own for the field's response): 35 s on 16 vCPUs (AMD EPYC).", "phonopy, phonon spectrum and thermal properties from given force constants (52 atoms): 8 s on 4 vCPUs (AMD EPYC).", "phonopy, phonon density of states from given force constants (52 atoms): 3 s on 4 vCPUs (AMD EPYC).", "phonopy, phonon dispersion from given force constants (52 atoms): 2 s on 4 vCPUs (AMD EPYC).", "Together these used 28 vCPU-hours."]}}